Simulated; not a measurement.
{"property": "capture of carriers at a defect's level", "host": "wurtzite AlN", "formula": "AlN", "space_group": "P6_3mc", "defect": "Ge on a site of Al next to Y on a site of Al", "symbol": "Ge_Al–Y_Al", "level": "(+1/0)", "series": ["Capture at the levels of Ge_Al–Y_Al in wurtzite AlN", "Capture at the (+1/0) level of Ge_Al in wurtzite AlN, alone and with a neighbouring defect", "Capture at the (+1/0) level of Y_Al in wurtzite AlN, alone and with a neighbouring defect"], "method": "Every value is calculated by DFT, and not measured, in our plane-wave PAW DFT code. Each is under its method's name: the screened hybrid HSE06; DD-r²SCAN, which is r²SCAN with a share of 1/ε∞ = 0.236 of unscreened exact exchange; the middle-range hybrid HISS; or plain r²SCAN, whose gap is too narrow. The cell has 160 sites, on r²SCAN's lattice, with one mean-value k-point and smooth cutoffs centred on 480 eV (HSE06 and HISS) and 510 eV (DD-r²SCAN and r²SCAN). Each charge's start came from a search of many sites, shapes and spins in r²SCAN and HSE06, on an earlier build. HSE06 relaxed those starts. To find two states that a downhill path joins, one charge's structure is then given the other charge and relaxed. Each method relaxed both states at those spins, and followed each along the line through the minima, with closed shells kept unpolarised. Lower electronic states were searched for at both minima's structures, and not at the other points. The points take a looser SCF tolerance than the default, which moved a test's energy by under 0.2 meV. Where the carrier leaves its orbital on the defect, the difference of the two curves is extended as a straight line. Levels have Kumagai and Oba's correction (Phys. Rev. B 89, 195205), and count from that method's own band edges. The ions beyond the cell are added, as a second vibration that a point charge displaces, to the relaxation energies, Huang–Rhys factors, light, barriers and cross-sections. Cross-sections follow Alkauskas, Yan and Van de Walle (Phys. Rev. B 90, 075202), on each method's anharmonic curves. All take HSE06's electron–phonon coupling with the bands within 26 meV of the edge, uncorrected for the cell's charge, and a point charge's Sommerfeld factor at HSE06's harmonic mean mass. That analysis is by our own code. There is no spin–orbit coupling, dispersion term, vibrational entropy or narrowing of the gap by vibrations.", "lab_check": {"result": "This kind missed most of the marks that were set before it was compared with measurements. Only its levels passed. The figures are HSE06's, mostly for Si, Ge and GaN, and no gate oxide or silicon nitride was checked.", "levels": "Passed in HSE06 and DD-r²SCAN, and missed in the other two. 55 of 57 were found, and missed by 0.13 eV on average (10% of the gap), and by up to 0.67. DD-r²SCAN's missed by 0.13, HISS's by 0.18 and r²SCAN's by 0.28. Differences within a host missed by 0.14 eV, which is 90% of their mean size, though those over 0.2 eV had the right sign in 93% of pairs. The only three in oxides (Ga₂O₃ and ZnO) were all about 0.4 eV too shallow (34 to 71% of their depth). HSE06's gaps of GaN and AlN are 8% too narrow, and the other hybrids' 5 to 16% too wide. Oxides' gaps may be further off.", "relaxation_energies": "Missed. 20 were too large by 0.17 eV on average (53% of the measured mean), as an offset and not a factor, and the other hybrids' were larger still. In GaN about 0.07 eV of that comes from how the measured ones are defined. Changes within a host were good to 28%, and those over 0.1 eV had the right sign in 96% of pairs. Ten phonon energies were 37% too low, largely as they leave out the ions beyond the cell.", "light": "Missed. All 16 energies were too low, by 0.45 eV on average (17%; DD-r²SCAN's missed by 12% and HISS's by 11%) and by up to 1.3 in ZnO, though changes over 0.2 eV within a host all had the right sign. Ten widths in GaN were within 11% on average, but their order was unreliable.", "cross_sections": "Missed badly. 30 of 44 got a value. The 16 that release under three times their relaxation energy were off by a median factor of 10, and by up to 10⁵. The other 14 were off by a median factor of about 6,000, and by up to 10¹⁰ or more, nearly all too low, as were all 7 at attractive centres.", "barriers": "Missed. The cross-sections' own had a value for only 11, which missed by 0.02 eV on average, or as much as their size. Of the 16 classical barriers on the curves, 8 were under 0.1 eV, and the rest were 0.12 to 2.3 eV. So a high barrier or a small cross-section here doesn't show that the real capture is slow."}, "known_error": "A random sample, of 69 levels of 25 defects, was repeated in HSE06 in a cell about twice as large, at one k-point. In gaps over 2 eV the levels moved by 0.3% of the gap on average, the relaxation energies by 1.5% of their mean and the barriers by 5% of theirs. In narrower gaps those were 1.3%, 7% and 27%, the last mostly in a few cases. Cross-sections typically moved under twofold, but at worst by over 10⁵ (in Ge). By the later, fuller set of those repeats, about one in nine distances between the minima, and one in seven Huang–Rhys factors, moved by 10% or more. Searching 26 crossings in all coordinates changed their barriers by about 20% of their mean, and lowered 5 by over 0.1 eV. In a small cell, VASP's HSE06 repeated 172 sums of the two relaxation energies to 0.3% of their mean in the wider gaps, and to 0.5% in the narrower. In one more it ended in another electronic state, and was 55% higher. A barrier that rests on an extended curve is rough. Searching 61 defects again, with three times the random moves, found a lower state at 7 of their 183 stable charges (4%).", "definitions": "Q is the mass-weighted distance along the straight line from the higher charge's minimum (x = 0) to the lower's (x = 1). A charge's relaxation energy is its energy at the other's structure above its own minimum. Its phonon energy is from the cell's curvature along Q about that minimum, and its Huang–Rhys factor counts the phonons in its relaxation. A barrier on the curves is the least classical energy at which the two states meet, with the carrier at its band's edge. Tunnelling or a crossing off the line can make a real activation energy far lower, and a repulsive centre's field adds to it. Marcus's is (released − λ)²/4λ, for the mean relaxation energy λ, where the two are within twofold. A capture is inverted if it releases more than the final charge's relaxation energy. Light's energies are vertical ones, between the level and that band's edge. They're given where they lie in the gap and both charges keep the carrier on the defect, and don't show that it glows. A width is at half height, for a Gaussian. It takes one vibration along the line for all those in the cell, and so is narrower than they would give wherever soft and stiff ones both take part. A cross-section is for direct capture by many phonons alone, into one final structure, and is the coefficient over √(3kT/m), with the density-of-states mass. It leaves out capture through excited or hydrogen-like states, other vibrations, Auger capture and light, so a real one can be far larger. The carrier is taken to be in its band, though many oxides trap holes by themselves. A host's atom between the sites, with an empty site beside it, has sometimes just swung aside by about 1 Å, with its bonds whole. A small v is a vacancy.", "notes_with_values_in_HSE06_unless_they_name_another_method": ["Some of these results are doubtful; see the notes after them."], "band_gap_eV": {"HSE06": 5.59, "DD-r²SCAN": 6.65, "HISS": 6.62, "r²SCAN": 4.91}, "level_above_valence_band_eV": {"HSE06": 4.84, "DD-r²SCAN": 5.36, "HISS": 5.47, "r²SCAN": 4.19}, "distance_between_the_minima_u½Å": {"HSE06": 2.59, "DD-r²SCAN": 2.61, "HISS": 2.59, "r²SCAN": 2.61}, "longest_move_of_an_atom_Å": {"HSE06": 0.22, "DD-r²SCAN": 0.23, "HISS": 0.22, "r²SCAN": 0.22}, "part_of_each_relaxation_energy_from_ions_beyond_the_cell_eV": 0.2, "states": [{"charge": 1, "net_spin_μB": 0, "structure_in_HSE06": "One Ge lies on a 4-fold site of Al, with 4 N at 1.83 to 1.88 Å. One Y lies on a 4-fold site of Al, with 5 N at 2.14 to 2.90 Å. Those two atoms are 3.21 Å apart.", "relaxation_energy_eV": {"HSE06": 1.48, "DD-r²SCAN": 1.56, "HISS": 1.59, "r²SCAN": 1.46}, "phonon_energy_meV": {"HSE06": 40, "DD-r²SCAN": 41, "HISS": 42, "r²SCAN": 40}, "Huang_Rhys_factor": {"HSE06": 33.0, "DD-r²SCAN": 35.0, "HISS": 35.0, "r²SCAN": 33.0}}, {"charge": 0, "net_spin_μB": 1, "structure_in_HSE06": "One Ge lies on a 4-fold site of Al, with 4 N at 1.91 to 1.96 Å. One Y lies on a 4-fold site of Al, with 5 N at 2.16 to 2.93 Å. Those two atoms are 2.91 Å apart.", "relaxation_is_a_rough_one_from_an_extended_curve_in": "HSE06 and r²SCAN", "relaxation_energy_eV": {"HSE06": 1.22, "DD-r²SCAN": 1.31, "HISS": 1.28, "r²SCAN": 1.23}, "phonon_energy_meV": {"HSE06": 40, "DD-r²SCAN": 42, "HISS": 42, "r²SCAN": 40}, "Huang_Rhys_factor": {"HSE06": 27.0, "DD-r²SCAN": 28.0, "HISS": 27.0, "r²SCAN": 28.0}}], "electron_capture": {"reaction": "Ge_Al–Y_Al(+1) + e⁻ → Ge_Al–Y_Al(0)", "centre": "attractive", "energy_released_eV": {"HSE06": 0.75, "DD-r²SCAN": 1.29, "HISS": 1.15, "r²SCAN": 0.72}, "barrier_rests_on_an_extended_curve_in": "HSE06, HISS and r²SCAN", "barrier_on_the_curves_eV": {"HSE06": 0.06, "DD-r²SCAN": 0.0, "HISS": 0.01, "r²SCAN": 0.07}, "Marcus's_barrier_eV": {"HSE06": 0.07, "DD-r²SCAN": 0.0, "HISS": 0.01, "r²SCAN": 0.07}, "absorbed_light_that_frees_the_carrier_eV": {"HSE06": 2.22, "DD-r²SCAN": 2.85, "HISS": 2.74, "r²SCAN": 2.18}, "doubts_on_the_cross_section": "A value over 1.4e-13 cm² passes what s-wave scattering allows at 300 K, so it only shows that the capture is very fast.", "direct_multiphonon_cross_section_at_300_K_cm²": {"HSE06": 1.9e-13, "DD-r²SCAN": 1.6e-12, "HISS": 9e-13, "r²SCAN": 1.5e-13}, "its_range_among_the_hybrids_in_decades": 0.9, "in_HSE06": {"coupling_eV_per_u½Å": 0.13, "coupling_taken_at": "Ge_Al–Y_Al(0)", "Sommerfeld_factor_at_300_K": 11.0, "coefficient_at_300_K_cm³_per_s": 4.1e-06, "cross_section_cm²": {"150 K": 2.6e-13, "450 K": 1.6e-13}, "its_activation_energy_near_300_K_eV": -0.01}}, "hole_capture": {"reaction": "Ge_Al–Y_Al(0) + h⁺ → Ge_Al–Y_Al(+1)", "centre": "neutral", "energy_released_eV": {"HSE06": 4.84, "DD-r²SCAN": 5.36, "HISS": 5.47, "r²SCAN": 4.19}, "barrier_on_the_curves_eV": {"HSE06": "over 2.5", "DD-r²SCAN": "over 2.5", "HISS": "over 2.5"}, "Marcus's_barrier_eV": {"HSE06": 2.26, "DD-r²SCAN": "over 2.5", "HISS": "over 2.5", "r²SCAN": 1.5}, "emitted_light_eV": {"HSE06": 3.37, "DD-r²SCAN": 3.79, "HISS": 3.88, "r²SCAN": 2.73}, "its_width_at_0_K_eV": {"HSE06": 0.63, "DD-r²SCAN": 0.65, "HISS": 0.66, "r²SCAN": 0.62}, "doubts_on_the_cross_section": "In HSE06 the capture releases over three times its relaxation energy, where one vibration gives far too little, and other routes usually take over. The coupling along the line is very weak, as it is where symmetry forbids it, so other vibrations, or a band just past the edge, may carry the capture.", "direct_multiphonon_cross_section_at_300_K_cm²": {"HSE06": "under 1e-24", "DD-r²SCAN": "under 1e-24", "HISS": "under 1e-24", "r²SCAN": "under 1e-24"}, "in_HSE06": {"coupling_eV_per_u½Å": 0.0017, "coupling_taken_at": "Ge_Al–Y_Al(0)", "Sommerfeld_factor_at_300_K": 1.0}}, "agreement_between_methods": {"the_level_lies": {"in the gap's upper half": "HSE06, DD-r²SCAN, HISS and r²SCAN"}, "the_lower_barrier_on_the_curves_is": {"the electron's": "HSE06, DD-r²SCAN, HISS and r²SCAN"}, "the_electron's_capture_is": {"not inverted": "HSE06, DD-r²SCAN, HISS and r²SCAN"}, "the_hole's_capture_is": {"inverted": "HSE06, DD-r²SCAN, HISS and r²SCAN"}, "range_of_λ_among_the_hybrids_as_percent_of_its_mean": 6}, "atoms_in_HSE06": {"orbital_that_takes_the_carrier": "By Löwdin's projections at x = 0.5 and one k-point, which can make like atoms differ, it has 22% on Ge1 (mostly p), 19% on Y1 (mostly d), 10% on N3 (mostly p), 8% on N1 (mostly p), 8% on N4 (mostly p) and 5% on Al3 (mostly p), and 4% on the half of the atoms that is furthest from the defect.", "columns": "atom | place at x = 0, in Å from the defect's middle | move to x = 1, in Å | moments at x = 0 and 1, in μB | Bader charges likewise", "nearest_atoms": ["Ge1 | -1.60 -0.01 0.04 | 0.20 0.08 0.05 | 0.00 0.25 | 2.12 1.62", "Y1 | 1.60 0.01 -0.04 | -0.10 -0.01 0.00 | 0.00 0.14 | 2.00 1.94", "N1 | -0.23 -1.01 -0.64 | 0.02 -0.14 -0.11 | 0.00 0.12 | -2.10 -2.11", "N2 | -3.12 -0.88 -0.55 | 0.09 0.05 0.04 | 0.00 -0.01 | -2.21 -2.24", "N3 | -1.53 1.78 -0.55 | -0.07 0.11 -0.07 | 0.00 0.12 | -2.21 -2.24", "N4 | -1.54 0.01 1.92 | -0.04 -0.01 0.12 | 0.00 0.10 | -2.22 -2.24", "N5 | 3.37 -1.03 -0.65 | -0.01 0.01 0.01 | 0.00 0.01 | -2.34 -2.37", "N6 | 1.57 2.07 -0.63 | 0.00 0.00 -0.02 | 0.00 0.01 | -2.35 -2.37", "N7 | 1.57 0.01 2.15 | 0.00 -0.01 0.02 | 0.00 0.01 | -2.36 -2.38", "Al1 | -3.11 2.72 0.05 | -0.02 0.02 -0.01 | 0.00 0.01 | 2.48 2.48", "Al2 | -0.04 -0.92 -2.53 | 0.01 -0.03 -0.05 | 0.00 0.01 | 2.48 2.48", "Al3 | 0.02 2.79 0.05 | -0.03 -0.05 0.00 | 0.00 0.05 | 2.48 2.48"]}, "curves_in_HSE06": {"columns": "x | Q in u½Å | the cell's energy in eV above its own minimum, of Ge_Al–Y_Al(+1) | of Ge_Al–Y_Al(0). Brackets mark a point that the curve leaves out, as one charge's electrons are changing their state there or before it, and a dash one that wasn't obtained.", "points": ["-1.41 | -3.65 | 2.600 | –", "-1.03 | -2.68 | 1.400 | –", "-0.68 | -1.75 | 0.600 | (1.560)", "-0.33 | -0.85 | 0.141 | (1.097)", "0.00 | 0.00 | 0.000 | (0.893)", "0.25 | 0.65 | 0.081 | 0.607", "0.50 | 1.30 | 0.324 | 0.295", "0.75 | 1.95 | 0.724 | 0.078", "1.00 | 2.59 | 1.276 | 0.000", "1.34 | 3.47 | 2.251 | 0.155", "1.66 | 4.32 | 3.415 | 0.606", "2.00 | 5.20 | 4.840 | 1.400", "2.37 | 6.14 | 6.567 | 2.595"]}, "host_crystal": {"primitive_cell_Å": ["3.1071 0.0000 0.0000", "-1.5536 2.6908 0.0000", "0.0000 0.0000 4.9789"], "supercell_matrix": [[-4, 0, 0], [1, -2, 2], [2, 5, 0]], "nearest_image_Å": 12.4, "means_over_directions_in_r²SCAN": {"optical_permittivity": 4.24, "static_permittivity": 8.23, "mean_longitudinal_optical_phonon_meV": 113}, "masses_of_one_band_and_valley_in_HSE06": {"electron": {"density_of_states": 0.3, "harmonic_mean": 0.3}, "hole": {"density_of_states": 1.6, "harmonic_mean": 0.64}}}, "notes_on_the_results": {"notes_with_values_in_HSE06_unless_they_name_another_method": ["Ge_Al–Y_Al(0) is never the lowest charge (a negative U), by at least 0.26 eV: +1 and -1 are equal at 4.59 eV from the valence band's edge.", "In HISS the carrier changes its orbital on the defect between the minima. The curves keep to one orbital, so barriers beyond that change are less sure."]}, "run_times": ["HSE06 relaxation and search for lower electronic states in our DFT code, 3 runs (160 atoms): 16 to 27 s each on one H100.", "HSE06 in our DFT code: both charges' relaxations, the points of both curves, and the searches for lower electronic states (160 atoms): 182 s on one H100.", "HSE06 relaxation of the perfect supercell, and band edges in the primitive cell, in our DFT code (160 atoms): 16 s on one H200.", "HSE06 electron–phonon couplings with the band edges in our DFT code (160 atoms): 85 s on one H100.", "DD-r²SCAN in our DFT code: both charges' relaxations, the points of both curves, and the searches for lower electronic states (160 atoms): 177 s on one H100.", "DD-r²SCAN relaxation of the perfect supercell, and band edges in the primitive cell, in our DFT code (160 atoms): 17 s on one H200.", "HISS in our DFT code: both charges' relaxations, the points of both curves, and the searches for lower electronic states (160 atoms): 183 s on one H100.", "HISS relaxation of the perfect supercell, and band edges in the primitive cell, in our DFT code (160 atoms): 34 s on one H200.", "r²SCAN in our DFT code: both charges' relaxations, the points of both curves, and the searches for lower electronic states (160 atoms): 520 s on 32 vCPUs (Intel Xeon 6975P-C).", "r²SCAN relaxation of the perfect supercell, and band edges in the primitive cell, in our DFT code (160 atoms): 12 s on one H200."]}